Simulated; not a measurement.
{"formula": "HgZnS2", "space_group": "P-4m2", "property": "dielectric response", "method": {"name": "r²SCAN perturbation theory, at 0 K", "program": "dft", "known_error": "In our tests against measurements, in r²SCAN, electronic permittivities of main-group and closed-shell compounds were typically 4% too high (65 crystals), and static ones under 20 were 4% off (85, mostly measured at room temperature)."}, "notes": ["In our tests on crystals that have gaps under 1.5 eV and no Pb or Bi, the electronic permittivity was up to 40% off.", "The indices and the reflectance, at normal incidence, hold well below the gap and above the vibrations, and the polarisability is by Clausius and Mossotti's relation. A single permittivity is a mean over directions, and the single index and the reflectance follow from the mean electronic permittivity. The principal indices are listed lowest first, and the birefringence is their spread.", "Tensors have x along a and y in the plane of a and b, and a Born tensor is that of the atom at its site's listed position, with a row for each direction of the field.", "The listed frequencies are harmonic, at Γ and transverse, with each degenerate set given once. Stability away from Γ wasn't calculated.", "The static permittivity is for a cell that keeps its shape, so it leaves out any part from a piezoelectric strain.", "The values leave out spin–orbit coupling."], "caution": "Some of these results are doubtful; see the notes after them.", "structure": {"cell": {"a": 3.963, "c": 5.744}, "sites": [["Hg", "1a", 0, 0, 0], ["Zn", "1c", 0.5, 0.5, 0.5], ["S", "2g", 0, 0.5, 0.28]], "relaxed_in": "r²SCAN", "starting_structure": "a calculated one from the Open Quantum Materials Database"}, "values": {"static_permittivity": 15.5, "electronic_permittivity": 7.1, "ionic_permittivity": 8.43, "refractive_index": 2.66, "principal_refractive_indices": [2.662, 2.662, 2.667], "birefringence": 0.005, "reflectance_below_the_gap": 0.206, "electronic_polarisability_Å3_per_formula_unit": 14.4, "static_permittivity_tensor": [[17.4, 0, 0], [0, 17.4, 0], [0, 0, 11.9]], "electronic_permittivity_tensor": [[7.09, 0, 0], [0, 7.09, 0], [0, 0, 7.11]], "born_charges_e": [{"site": "Hg", "mean": 2.64, "tensor": [[2.65, 0, 0], [0, 2.65, 0], [0, 0, 2.62]]}, {"site": "Zn", "mean": 2.1, "tensor": [[2.11, 0, 0], [0, 2.11, 0], [0, 0, 2.06]]}, {"site": "S", "mean": -2.37, "tensor": [[-2.31, 0, 0], [0, -2.46, 0], [0, 0, -2.34]]}], "infrared_active_frequencies_cm-1": [40, 148, 210, 238, 287], "permittivity_that_each_adds": [3.42, 0.28, 3.16, 1.3, 0.26], "other_optical_frequencies_cm-1": [301], "highest_polar_longitudinal_frequency_cm-1": 307}, "ground_state": {"method": "r²SCAN", "program": "dft", "energy_above_hull_meV_per_atom": 34, "magnetic_order": "none"}, "notes_on_the_results": {"notes": ["The k-mesh may be coarse for the vibrations. It wasn't refined further, since a small error in their forces would change the static permittivity by under 4%.", "The least direct gap is only 0.91 eV in r²SCAN, whose gaps are usually too narrow, so the electronic permittivity and the figures that follow from it may be too large. In our tests r²SCAN's ε∞ was 7% above measurement in GaAs, but 29% in Cu₂O, whose band edge has d states.", "Of the 8.43 that the ions add to the mean permittivity, 3.42 comes from the vibration at 40 cm⁻¹ (kinetic energy 47% Zn, 34% Hg and 19% S), 3.16 from that at 210 cm⁻¹ (80% S and 16% Zn) and 1.30 from that at 238 cm⁻¹ (63% S and 35% Zn). The polar vibrations' mean frequency, weighted by what each adds and taken over inverse squares, is 62 cm⁻¹.", "The lowest optical vibration's kinetic energy is 47% Zn, 34% Hg and 19% S, and the highest one's 100% S.", "The remaining notes are on the crystal's structure and ground state.", "Learned potentials relaxed some other structures of this formula and put them higher, and DFT didn't calculate them, so one may still be lower.", "Without spin–orbit coupling, a narrow gap in r²SCAN of a compound of Sb, Te, Hg or Tl can be too wide as well as too narrow."]}, "run_times": {"this_property": ["r²SCAN DFPT Γ-point phonons, permittivity and Born charges with their ground state (4 atoms, 256 k-points, 864-point k-mesh for the density and further k-points of its own for the field's response): 69 s on 4 vCPUs (AMD EPYC)."]}}